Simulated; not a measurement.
{"formula": "YPdAgSi2", "space_group": "I-4m2", "property": "optical response and colour of a metal", "method": {"name": "r²SCAN", "program": "our DFT code", "known_error": "In our tests on 21 metals, its reflectance near 633 nm missed the measured one by 4 percentage points in the median, but by 19 to 28 in copper, TiN and AuAl₂, and in an earlier test by 38 in VN."}, "notes": ["The spectrum is that of independent particles, without local fields or spin–orbit coupling. The free electrons' damping isn't calculated, but taken as 0.1 eV. The transitions between bands are smeared by 0.1 eV, and their lifetimes, which would smooth peaks and dips, are left out.", "A reflectance is a flat surface's at normal incidence, and the colour is that of its mirror reflection in daylight. They and ε are means over polarisations. The film is free-standing and has that mean ε, and the sunlight is AM1.5G. The sphere is far smaller than the wavelength, and a value for a range is a mean over photon energy.", "r²SCAN puts the filled d bands of Ag too high, so any transitions from them begin too low, in a true metal by some tenths of an eV.", "The lowest plasmon is taken as the first energy at which ε₁ rises through zero with an ε₂ under 2, or under 5 if that zero is sharp. The strongest peak of energy loss can lie far higher. Over 8 eV ε₁ often grazes zero, so the plasmon can be many eV wide, and another zero could have counted. Its energy hasn't been tested against measurement."], "values": {"unscreened_plasma_energy_of_free_electrons_eV": 5.36, "least_unscreened_plasma_energy_over_polarisations_eV": 4.84, "polarisation_of_plasmon_and_onset": "along c", "lowest_plasmon_eV": 15.24, "interband_onset_eV": null, "reflectance_percent": {"450 nm": 41, "550 nm": 44, "633 nm": 51, "650 nm": 51}, "permittivity_at_633_nm": {"ε1": -1.9, "ε2": 14}, "interband_ε2": {"0.5 eV": 15, "0.75 eV": 27, "1 eV": 23, "1.25 eV": 18, "1.5 eV": 15, "2 eV": 13, "3 eV": 10, "5 eV": 8.0}, "plasmonic_quality_−ε1/ε2_at_633_nm": 0.13, "colour_CIELAB": {"L*": 73, "a*": 4, "b*": 5, "C*": 7}, "sunlight_absorbed_by_an_opaque_piece_percent": 45, "daylight_through_a_10_nm_film_percent": 37, "width_of_hyperbolic_range_eV": 0.0, "absorption_of_a_small_sphere_in_water_um2_per_um3": {"400 to 700 nm": 20, "700 to 1350 nm": 7.4}, "mean_interband_ε2_from_800_to_2500_nm": 21}, "structure": {"cell": {"a": 4.12, "c": 10.359}, "sites": [["Y", "2a", 0, 0, 0], ["Pd", "2c", 0, 0.5, 0.25], ["Ag", "2d", 0, 0.5, 0.75], ["Si", "4e", 0, 0, 0.3891]], "relaxed_in": "r²SCAN", "starting_structure": "a calculated one from the Open Quantum Materials Database"}, "ground_state": {"method": "r²SCAN", "program": "our DFT code", "energy_above_hull_meV_per_atom": 22, "magnetic_order": "none"}, "repeats": [{"of": "a metal's optical spectrum", "report": ["Where the record gives no value, any figure that this repeat has for it isn't a value either.", "Optical spectrum by independent particles, in VASP with r²SCAN, on the structure that r²SCAN relaxed in our DFT code, without local fields or spin–orbit coupling. It takes from our DFT code what the highest bands add to ε₁. The free electrons' damping isn't calculated, but taken as 0.1 eV. VASP smears the transitions by 0.19 eV, against 0.1 in our DFT code, so more of the lowest ones' absorption can show at 0.5 eV.", "The free electrons' plasma energy is 5.32 eV (4.8 across c and 6.2 along c). The plasmon is given for light polarised along c, where the crystal conducts best. That polarisation's ε₁ first rises through zero at 2.47 eV, but with an ε₂ of 9.6 that is too damped to count as a plasmon. The lowest zero that is sharp, or has little loss, is the plasmon at 15.18 eV.", "The transitions between bands give a mean ε₂ of 16 at 0.5 eV, 23 at 1 eV, 13 at 2 eV, 11 at 3 eV and 8.0 at 5 eV. Up to 8 eV, it has a peak of 26 at 0.9 eV. For light polarised along c, their ε₂ is already over 1 at 0.3 eV, the lowest energy that is looked at, so no onset is given. A clear window, in which it stays under 1 just above the plasmon, is looked for only where the plasmon lies under 5 eV.", "At 633 nm (1.96 eV) the mean ε is −1.6 + 14i, so that −ε₁/ε₂ is 0.11, and a flat surface reflects 50%, as a mean over polarisations.", "It reflects 40% at 450 nm, 44% at 550 nm and 50% at 650 nm. In daylight that is a lightness L* of 73, with a* = 4 (red is positive and green negative) and b* = 5 (yellow is positive and blue negative), for a chroma of 7.", "An opaque piece absorbs 45% of sunlight (AM1.5G), and a free film 10 nm thick, with its ε averaged over directions, would pass 37% of daylight.", "A sphere of it in water, far smaller than the wavelength, has a cross-section for absorption, in μm² for each μm³, of 20 from 400 to 700 nm and 7.4 from 700 to 1350 nm, as means over photon energy. It has no strong, clear peak between 0.5 and 5 eV, but rises to 54 by 5 eV. The sphere's plasmon needs ε₁ near −3.5 and a small ε₂.", "From 800 to 2500 nm the transitions between bands give a mean ε₂ of 20. Within that range their ε₂ is 16 at 0.5 eV, 24 at 0.75 eV, 23 at 1 eV, 18 at 1.25 eV and 15 at 1.5 eV.", "From 4.45 eV to 4.88 eV, ε₁ is negative for one polarisation and positive for another, and that is the widest of several such stretches. But to count as hyperbolic it has to be larger in size than ε₂ in both, and no such range is 0.05 eV wide. Within that stretch it comes nearest at 4.68 eV, where ε is −0.34 + 8.3i across c and 1.3 + 9.2i along c.", "These values are from the mean of the spectra on several k-meshes, whose plasma energies are 5.3, 5.3 and 5.4 eV."]}], "notes_on_the_results": {"notes": ["The free electrons' plasma energy is 5.36 eV (4.8 across c and 6.3 along c). The plasmon is given for light polarised along c, where the crystal conducts best. That polarisation's ε₁ first rises through zero at 2.55 eV, but with an ε₂ of 9.4 that is too damped to count as a plasmon. The lowest zero that is sharp, or has little loss, is the plasmon at 15.24 eV.", "Up to 8 eV, the mean ε₂ of the transitions between bands has a local peak of 31 at 0.8 eV. For light polarised along c, the ε₂ of the transitions between bands is already over 1 at 0.3 eV, the lowest energy that is looked at, so no onset is given. A clear window, in which it stays under 1 just above the plasmon, is looked for only where the plasmon lies under 5 eV.", "The absorption of a small sphere of it in water has no strong, clear peak between 0.5 and 5 eV, but rises to 55 μm² per μm³ by 5 eV. The sphere's plasmon needs ε₁ near −3.5 and a small ε₂.", "From 4.39 eV to 4.91 eV, ε₁ is negative for one polarisation and positive for another, and that is the widest of several such stretches. But to count as hyperbolic it has to be larger in size than ε₂ in both, and no such range is 0.05 eV wide. Within that stretch it comes nearest at 4.56 eV, where ε is −0.52 + 8.7i across c and 1.9 + 9.2i along c."]}, "run_times": {"this_property": ["Our DFT code, r²SCAN single point with independent-particle optics (5 atoms, 864 k-points, 66 bands, k·p interpolation between the k-points): 53 s on 4 vCPUs (AMD EPYC)."]}}